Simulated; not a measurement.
{"formula": "Gd2YTe4", "space_group": "P2/m", "property": "band gap", "method": {"name": "HSE06, without phonons or spin–orbit coupling", "program": "dft", "known_error": "In our tests HSE06 left no gap in two magnets that are measured to have one of about 1 eV or more."}, "notes": ["The calculation keeps the crystal's symmetry, so it could miss a gap that needs orbitals or charges to order, or atoms to pair."], "caution": "The crystal's structure or ground state is in some doubt; see the notes after the results.", "structure": {"cell": {"a": 7.482, "b": 4.351, "c": 7.488, "beta": 108.65}, "sites": [["Gd", "1a", 0, 0, 0], ["Gd", "1f", 0, 0.5, 0.5], ["Y", "1e", 0.5, 0.5, 0], ["Te", "2m", 0.2601, 0, 0.7434], ["Te", "2n", 0.2549, 0.5, 0.2529]], "relaxed_in": "r²SCAN+rVV10", "starting_structure": "a guess, made by putting other elements into another crystal's structure, and relaxing or resizing it with learned potentials"}, "values": {"band_gap_eV": 0.0}, "ground_state": {"method": "r²SCAN+rVV10", "program": "dft", "energy_above_hull_meV_per_atom": 0, "band_gap_eV": 0.0, "band_gap_with_spin_orbit_eV": 0.0, "magnetic_order": "antiferromagnetic"}, "notes_on_the_results": {"notes": ["The remaining notes are on the crystal's structure and ground state.", "r²SCAN+rVV10 can choose the wrong magnetic order in a metal."]}, "run_times": {"this_property": ["HSE06 single point with band energies, 2 runs (14 atoms, 36 k-points, bands at 10 k-points, spin-polarised): 2.7 to 3.6 min each on 32 vCPUs (Intel Xeon).", "PBEsol+U single point, 2 runs (14 atoms, 6 k-points, spin-polarised): 13 to 17 s each on 4 vCPUs (Intel Xeon).", "PBEsol+U search for the lowest filling of the orbitals (14 atoms, 6 k-points, spin-polarised, light settings): 73 s on 4 vCPUs (Intel Xeon).", "Together these used 3.5 vCPU-hours."]}}